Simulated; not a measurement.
{"formula": "Li2UMoO6", "space_group": "P1", "property": "relaxed structure and formation energy", "method": {"name": "r²SCAN+U (U = 1 eV on uranium and 2.7 eV on Mo)", "program": "dft", "known_error": "On oxides and halides of Ce and uranium in our tests, it missed measured formation enthalpies by 0.04 eV per atom on average."}, "notes": ["DFT took every step of the relaxation. No distortion of lower symmetry was looked for, except any that an order of spins or orbitals brings, so the crystal may be unstable against one.", "The values with spin–orbit coupling rest on a further run, with no atom moved and the spins started along c. All the others leave it out.", "The hull is built from a list of measured and predicted phases of these elements, in the same method. Most of those were relaxed by a learned potential and then loosely by DFT, which in a few left the potential's cell as it was.", "The energies of the metals with a U, and of O₂, F₂ and Cl₂, each have a shift that is fitted to measured formation enthalpies.", "A label such as Li1 counts that element's sites, in the structure's order.", "The formation energy is relative to bcc Li, uranium's fitted energy, Mo's fitted energy and O₂'s fitted energy.", "Our list of phases has no other structure of this formula, so none was compared.", "Uranium has no stable isotope, so this crystal is radioactive.", "Its gap is called direct or indirect in the zone of the magnetic cell, which is twice as large as the crystal's primitive cell and folds its bands.", "The formation energy isn't corrected for spin–orbit coupling.", "The gap in r²SCAN+U may be too narrow, but a U on Mo or W can also open a gap in a crystal that is really a metal.", "r²SCAN+U can choose the wrong magnetic order, or give one to a crystal that really has none.", "With a U, an order of the d orbitals can distort a crystal far more than it really does."], "caution": "Some of these results are doubtful; see the notes after them.", "values": {"formation_energy_eV_per_atom": -2.585, "energy_above_hull_meV_per_atom": 93, "band_gap_eV": 1.29, "gap_is_direct": false, "least_direct_gap_eV": 1.33, "density_g_per_cm3": 6.47, "volume_Å3_per_atom": 11.39, "magnetic_order": "antiferromagnetic", "kind_of_order_is_decided_in_this_method": false, "net_moment_μB_per_formula_unit": 0.0, "band_gap_with_spin_orbit_eV": 1.11, "dimensions_of_bonding": 3, "is_polar": true, "nearest_neighbours_Å": {"Li–O": 1.97, "Mo–O": 1.99, "U–O": 2.03}, "neighbours": {"Li1 and Li2": "6 O (3 at 1.97 to 2.00 and 3 at 2.41 to 2.51 Å) [LiO₆ octahedron, uneven bonds, angles 68 to 114°]", "U": "6 O at 2.03 to 2.13 Å [UO₆ octahedron, angles 86 to 95°]", "Mo": "6 O at 1.99 to 2.10 Å [MoO₆ octahedron, angles 85 to 95°]", "O1, O2, O3, O4, O5 and O6": "2 Li (1 at 1.97 to 2.00 and 1 at 2.41 to 2.51 Å), 1 U at 2.03 to 2.13 Å and 1 Mo at 1.99 to 2.10 Å"}, "shortest_distances_of_other_pairs_Å": {"Li–Mo": 3.09, "Li–U": 3.1, "Li–Li": 3.79, "U–Mo": 3.84}, "lowest_mixture_of_other_formulas": [{"formula": "Li2MoO4", "space_group": "R-3", "share_of_atoms": 0.7, "formation_energy_eV_per_atom": -2.242, "structure_is_from": "the Materials Project"}, {"formula": "UO2", "space_group": "Cmce", "share_of_atoms": 0.3, "formation_energy_eV_per_atom": -3.696, "structure_is_from": "our own calculations"}], "energy_above_that_mixture_meV_per_atom": 93, "lower_form_from_a_second_start": {"space_group": "P-1", "cell": {"a": 5.198, "b": 5.209, "c": 5.702, "alpha": 63.4, "beta": 63.17, "gamma": 60.36}, "sites": [["Li", "2i", 0.2096, 0.2149, 0.3613], ["U", "1a", 0, 0, 0], ["Mo", "1h", 0.5, 0.5, 0.5], ["O", "2i", 0.1247, 0.3909, 0.7316], ["O", "2i", 0.2335, 0.8888, 0.2591], ["O", "2i", 0.3924, 0.7555, 0.7331]]}}, "structure": {"cell": {"a": 5.224, "b": 5.267, "c": 5.624, "alpha": 62.84, "beta": 62.4, "gamma": 60.31}, "sites": [["Li", "1a", 0, 0, 0], ["Li", "1a", 0.487, 0.5076, 0.5069], ["U", "1a", 0.2745, 0.2844, 0.1584], ["Mo", "1a", 0.7739, 0.7887, 0.6562], ["O", "1a", 0.0445, 0.3961, 0.8948], ["O", "1a", 0.1538, 0.89, 0.3919], ["O", "1a", 0.4003, 0.6747, 0.8813], ["O", "1a", 0.5358, 0.1775, 0.3913], ["O", "1a", 0.6736, 0.0408, 0.8859], ["O", "1a", 0.88, 0.5613, 0.3941]], "relaxed_in": "r²SCAN+U (U = 1 eV on uranium and 2.7 eV on Mo)", "before_relaxation": {"source": "a calculated one from the Alexandria database", "space_group": "R3", "cell": {"a": 5.333, "c": 14.447}, "sites": [["Li", "3a", 0, 0, 0], ["Li", "3a", 0, 0, 0.4982], ["U", "3a", 0, 0, 0.716], ["Mo", "3a", 0, 0, 0.2157], ["O", "9b", 0.0371, 0.6964, 0.2937], ["O", "9b", 0.0397, 0.3487, 0.7938]]}}, "notes_on_the_results": {"notes": ["The crystal's relaxation began in space group R3 with 10 atoms in the primitive cell, and didn't keep that symmetry.", "Through its 6 O, Li1 shares a face with 1 Mo, edges with 3 U, and corners with 6 Li (Li–O–Li 119 to 122°) and 3 Mo. Through its 6 O, Li2 shares a face with 1 U, edges with 3 Mo, and corners with 6 Li (Li–O–Li 119 to 122°) and 3 U. Through its 6 O, U shares a face with 1 Li, edges with 3 Li, and corners with 3 Li and 6 Mo. Through its 6 O, Mo shares a face with 1 Li, edges with 3 Li, and corners with 3 Li and 6 U.", "Started from a learned potential's guess instead, DFT relaxes the crystal into another form, with space group R-3 and 11.46 Å³ per atom, which is 5 meV per atom lower. That form is antiferromagnetic, with moments of up to 1.05 μB within atomic spheres.", "That form is given in the lower symmetry that it has within 0.03 Å.", "Neighbours in that form: Li has 6 O (3 at 1.96 and 3 at 2.44 to 2.48 Å) [LiO₆ octahedron, uneven bonds, angles 70 to 115°]. U has 6 O (2 at 2.04, 2 at 2.11 and 2 at 2.13 Å) [UO₆ octahedron, angles 86 to 94°]. Mo has 6 O (2 at 1.99, 2 at 2.01 and 2 at 2.09 Å) [MoO₆ octahedron]. O1 has 2 Li at 1.96 and 2.45 Å, 1 Mo at 1.99 Å and 1 U at 2.13 Å. O2 has 2 Li at 1.96 and 2.44 Å, 1 U at 2.04 Å and 1 Mo at 2.09 Å. O3 has 2 Li at 1.96 and 2.48 Å, 1 Mo at 2.01 Å and 1 U at 2.11 Å. The shortest Li–Mo distance is 3.07 Å, Li–U 3.11 Å, Li–Li 3.28 Å and U–Mo 3.86 Å.", "The other values and the later notes are of the crystal, and not of that form.", "The magnetic order is undecided, since the lowest states are too close to rank with confidence.", "Occupations of the f and d shells' natural orbitals, out of 1 for each spin, with U = 2.7 eV on Mo and 1 eV on uranium: U, majority 0.31, 0.29, 0.27, 0.16, 0.13, 0.12, 0.01 and minority 0.34, 0.25, 0.23, 0.16, 0.13, 0.11, 0.01; Mo, majority 0.95 × 2, 0.38, 0.33, 0.27 and minority 0.34, 0.31, 0.21, 0.16, 0.15.", "The electrons with a U may settle in several states, and this is the lowest that a search found in this cell. The orbitals with a U have less symmetry than the starting structure, and the atoms were free to follow."]}, "run_times": {"relaxation_and_ground_state": ["The learned potential PET-OMat, first guess at the structure, which DFT may not use (10 atoms): 8 s on 4 vCPUs (AMD EPYC).", "r²SCAN+U single point, 22 runs: from 16 s (10 atoms, 196 k-points, light settings) to 1.9 min (10 atoms, 100 k-points, spin-polarised) on 4 vCPUs (Intel Xeon), summing to 19 min.", "r²SCAN+U single point, 47 runs (spin-polarised): from 10 s (20 atoms, 98 k-points, light settings) to 3.2 min (20 atoms, 256 k-points) on 16 vCPUs, summing to 34 min.", "r²SCAN+U search for the lowest filling of the orbitals, 6 runs (spin-polarised, light settings): from 33 s (20 atoms, 12 k-points) to 4.5 min (10 atoms, 3×3×3 k-mesh) on 4 vCPUs (Intel Xeon), summing to 14 min.", "r²SCAN+U relaxation, 18 runs: from 25 s (10 atoms, 7×7×7 k-mesh, 6 steps) to 33 min (20 atoms, 256 k-points, spin-polarised, 15 steps) on 16 vCPUs (Intel Xeon), summing to 2.1 h.", "r²SCAN+U single point with band energies, 3 runs (20 atoms, spin-polarised): from 57 s (32 k-points, bands at 13 k-points) to 5.2 min (256 k-points, bands at 62 k-points) on 16 vCPUs (Intel Xeon), summing to 10 min.", "r²SCAN+U+SOC single point with band energies, 2 runs (20 atoms, 32 k-points): 2.7 min (bands at 13 k-points) and 24 min (with a search for the band edges over many further k-points) on 16 vCPUs (Intel Xeon).", "Together these used 55 vCPU-hours."]}}